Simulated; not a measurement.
{"formula": "Pd3CuZn", "space_group": "Cmcm", "property": "plasma frequency and Fermi velocity", "method": {"name": "r²SCAN", "program": "The DFT code and BoltzTraP2 26.3.1", "known_error": "In our tests on 28 metals, its plasma frequencies missed the measured ones by 13% in the median and were mostly too high, most of all in the magnets Fe and FeSn, at 1.7 and 2.6 times the measured."}, "notes": ["BoltzTraP2 interpolated the bands from 5004 irreducible k-points. The sums over the Fermi surface are at 300 K, without spin–orbit coupling. The plasma frequency is Drude's, unscreened. All electrons are taken to have one mean free path λ, which isn't calculated. Correlations that make electrons heavier are left out."], "structure": {"cell": {"a": 4.109, "b": 16.375, "c": 4.113}, "sites": [["Pd", "4c", 0, 0.0579, 0.25], ["Pd", "4c", 0, 0.2499, 0.25], ["Pd", "4c", 0, 0.4423, 0.25], ["Cu", "4c", 0, 0.6522, 0.25], ["Zn", "4c", 0, 0.8476, 0.25]], "relaxed_in": "r²SCAN", "starting_structure": "a calculated one from the Alexandria database"}, "values": {"plasma_frequency_eV": 5.38, "rms_fermi_velocity_1e5_m_per_s": 7.31, "resistivity_times_mean_free_path_1e-16_ohm_m2": 12.9, "lowest_plasma_frequency_eV": 5.02, "highest_plasma_frequency_eV": 6.0, "resistivity_times_mean_free_path_along_best_axis_1e-16_ohm_m2": 10.9, "resistivity_times_mean_free_path_along_worst_axis_1e-16_ohm_m2": 14.7}, "ground_state": {"method": "r²SCAN", "program": "dft", "energy_above_hull_meV_per_atom": 5, "magnetic_order": "none"}, "notes_on_the_results": {"notes": ["The plasma frequency is 6.00 eV along c, 5.07 along b and 5.02 along a, with a root mean square of 5.38. On their own k-mesh, these sums have 0.29 states per eV and atom at the Fermi level.", "The resistivity times λ is 10.9 × 10⁻¹⁶ Ω m² along c, 13.7 along a and 14.7 along b, with a harmonic mean of 12.9."]}, "run_times": {"this_property": ["r²SCAN single point with band energies, 15 runs (10 atoms, 320 k-points): from 10 s (bands at 112 k-points) to 23 s (bands at 867 k-points) on 16 vCPUs, summing to 4.5 min.", "BoltzTraP2, band interpolation and Boltzmann transport, 4 runs (10 atoms, 7 bands): from 12 s (265 irreducible k-points) to 30 s (1,734 irreducible k-points) on 4 vCPUs (AMD EPYC), summing to 77 s.", "BoltzTraP2, band interpolation and Boltzmann transport (10 atoms, 7 bands, 5,004 irreducible k-points): 83 s on 32 vCPUs (Intel Xeon).", "Together these used 2.0 vCPU-hours."]}}